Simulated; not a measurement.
{"property": "binding energies and charge levels of a defect pair", "host": "anatase TiO₂", "formula": "TiO2", "space_group": "I4_1/amd", "defect": "Mg on a site of Ti next to a vacancy of O", "symbol": "Mg_Ti–v_O", "method": "The defects' values and the gaps are calculated by DFT, and not measured. The main ones are the hybrid HSE06's, with r²SCAN's beside them where those were obtained. The program is the DFT code, a plane-wave PAW code, at 420 eV, with one mean-value k-point in each supercell. In every functional the cell is held at r²SCAN's lattice, and the host's sites and the distances between them are r²SCAN's. At each charge r²SCAN relaxed many starts in the small cell (sites, bonds made or broken, spins and random moves), and the best of those in the main cell. HSE06 then relaxed the best few at the charges that might be stable, with further starts where a carrier might settle on one atom. Charged cells have Kumagai and Oba's correction (Phys. Rev. B 89, 195205), by our own code, with the static permittivity. Band edges are the perfect crystal's in the same functional, a hybrid's from a coarse mesh plus r²SCAN's change to a fine one, and they aren't shifted to the measured gap. As a check of the size, r²SCAN's lowest structures were relaxed again in the large cell. There is no spin–orbit coupling, dispersion term or vibrational energy. Each run's spin is collinear and fixed. Open shells with no net spin were tried only on dangling bonds in a covalent crystal, or where some moments had turned over by themselves. Holes on separate anions were mostly tried only with parallel spins, so their net spin is undecided.", "known_error": "Against 60 measured levels of pairs, most of them in Si and none a deep one in an oxide, this method's HSE06 missed by 0.09 eV on average and by at most 0.42, so close levels or spins may be in the wrong order, and 14 of the 60 came out metastable or at or beyond a band's edge. Against 18 measured binding energies HSE06 missed by 0.21 eV on average and by at most 0.74, nearly always binding too strongly. Other functionals' values weren't checked against measurements. Levels in wide-gap oxides and nitrides are probably less sure, since they move with the share of exact exchange. The large cell moved about 95% of r²SCAN's levels and bindings by 0.09 eV or less, though it tends to move a layered host's further. Searching 61 defects again, with three times the random moves, found a lower state in HSE06 for 5 of them, by 0.2 to 0.5 eV, and at 7 of 183 stable charges.", "definitions": "The two parts are nearest neighbours of their kinds of site, and an interstitial lies beside its partner or on an atom beside it. A binding energy is the separate parts' energy less the pair's, so it's positive where they attract. At a fixed charge the parts share it in the cheapest way that their counted states allow, which may leave a hole (h⁺) or an electron (e⁻) to the crystal. At a given Fermi level each has its own stable charge, and electrons come and go at that level. A neutral defect is the lowest of its neutral state and its charged ones with their carriers given to the crystal, at the band's edge or self-trapped. Each charge has the lowest sites, shape and spin that were found for it, so a level may join states on unlike sites. Levels are thermodynamic. Stable charges, structures and unlabelled values are HSE06's. A level at or just beyond an edge is of a localised state, and may lie inside the real gap, above all where HSE06's is too narrow. Another functional's values are for the same charges, from its own valence band, and may lie outside its own gap. They're left out where no such state was obtained in it, or its lowest isn't counted. A state isn't counted if a carrier has over 30% of its weight spread on the far half of the atoms, so shallow, hydrogen-like levels are missing, and such a donor or acceptor shows as charged across the gap. Nor is one in which the host breaks down at an extreme charge, by joining its anions with more holes than the parts bring or by further atoms leaving their sites, though most that have a milder charge's shape do count, as do most pairs with v_O at +2. Such states weren't searched in full. A state's energy is its cell's less the perfect cell's, with its electrons exchanged at the valence band's top and no reservoir for its atoms. Its nearest atoms are in Å from its middle. An atom's moment is the spin in its share of the cell, which can be a neighbour's dangling bond's. A small v is a vacancy.", "notes_with_values_in_HSE06_unless_they_name_another_method": ["Some of these results are doubtful; see the notes after them."], "band_gap_eV": {"HSE06": 3.65, "r2SCAN": 2.53}, "binding_energies": {"at_fixed_charge": [{"reaction": "Mg_Ti(0) + v_O(+2) → Mg_Ti–v_O(+2)", "binding_eV": {"HSE06": 0.19, "r2SCAN": 0.32, "r2SCAN_in_the_large_cell": 0.31}}, {"reaction": "Mg_Ti(-2) + v_O(+2) → Mg_Ti–v_O(0)", "binding_eV": {"HSE06": 0.35, "r2SCAN": 0.47, "r2SCAN_in_the_large_cell": 0.5}}], "by_fermi_level_in_HSE06": [{"fermi_level": "the host's own trapped hole's", "reaction": "Mg_Ti(+2) + v_O(+2) + 2 e⁻ → Mg_Ti–v_O(+2)", "doubt": "Undecided, since in HSE06 it would move by -0.6 eV with the rearranged states that aren't counted.", "binding_eV": {"HSE06": -0.15}}, {"fermi_level": "mid-gap", "reaction": "Mg_Ti(-2) + v_O(+2) → Mg_Ti–v_O(0)", "binding_eV": {"HSE06": 0.35}}, {"fermi_level": "the conduction band's bottom", "reaction": "Mg_Ti(-2) + v_O(+2) → Mg_Ti–v_O(0)", "binding_eV": {"HSE06": 0.35}}], "between_neutral_defects_in_HSE06": {"binding_eV": {"HSE06": 5.42}, "with_their_carriers_in_the_crystal": ["v_O(+2)"]}, "further_apart_in_r2SCAN": {"charge": 0, "about": "Some pairings beyond nearest neighbours, on the nearest pair's kinds of site, each relaxed once at its spin, with no search. A negative energy means that it's bound more strongly.", "pairings": [{"sites_apart_Å": 3.87, "energy_above_the_nearest_pair_eV": {"r2SCAN": 0.28}}, {"sites_apart_Å": 4.24, "energy_above_the_nearest_pair_eV": {"r2SCAN": 0.31}}, {"sites_apart_Å": 4.27, "energy_above_the_nearest_pair_eV": {"r2SCAN": -0.18}}, {"sites_apart_Å": 4.27, "energy_above_the_nearest_pair_eV": {"r2SCAN": 0.33}}, {"sites_apart_Å": 4.27, "energy_above_the_nearest_pair_eV": {"r2SCAN": 0.34}}]}}, "stable_charges_in_HSE06": [2, 0], "charge_transition_levels": [{"transition": "(+2/0)", "above_valence_band_eV": {"HSE06": 1.03, "r2SCAN": 0.19, "r2SCAN_in_the_large_cell": 0.17}, "below_conduction_band_in_HSE06_eV": 2.62}], "levels_of_metastable_charges_between": [{"transition": "(+2/+1)", "above_valence_band_eV": {"HSE06": 1.22, "r2SCAN": 0.22}, "below_conduction_band_in_HSE06_eV": 2.43}, {"transition": "(+1/0)", "above_valence_band_eV": {"HSE06": 0.84, "r2SCAN": 0.15}, "below_conduction_band_in_HSE06_eV": 2.81}], "parts_alone": {"Mg_Ti": {"stable_charges_in_HSE06": [2, 1, 0, -2], "charge_transition_levels": [{"transition": "(+2/+1)", "above_valence_band_eV": {"HSE06": 0.56, "r2SCAN": -0.06}, "below_conduction_band_in_HSE06_eV": 3.09}, {"transition": "(+1/0)", "above_valence_band_eV": {"HSE06": 0.79, "r2SCAN": 0.1, "r2SCAN_in_the_large_cell": 0.11}, "below_conduction_band_in_HSE06_eV": 2.86}, {"transition": "(0/-2)", "above_valence_band_eV": {"HSE06": 1.11, "r2SCAN": 0.26, "r2SCAN_in_the_large_cell": 0.27}, "below_conduction_band_in_HSE06_eV": 2.54}], "levels_of_metastable_charges_between": [{"transition": "(0/-1)", "above_valence_band_eV": {"HSE06": 1.3, "r2SCAN": 0.29, "r2SCAN_in_the_large_cell": 0.29}, "below_conduction_band_in_HSE06_eV": 2.35}, {"transition": "(-1/-2)", "above_valence_band_eV": {"HSE06": 0.93, "r2SCAN": 0.23, "r2SCAN_in_the_large_cell": 0.24}, "below_conduction_band_in_HSE06_eV": 2.72}]}, "v_O": {"stable_charges_in_HSE06": [2], "charge_transition_levels": []}}, "states": [{"method": "HSE06", "charge": 2, "stable_for_fermi_levels_eV": [0.0, 1.03], "net_spin_μB": 0, "structure": "One Mg lies on a 6-fold site of Ti, with 5 O at 1.94 to 2.42 Å. A 3-fold site of O is empty, 2.13 Å from the Mg. Of the host's other atoms, these have drawn together: O–O from 2.46 to 1.47 Å. Of the host's other atoms, these have drawn apart: O–Ti from 1.93 to 2.75 Å.", "energy_eV": {"HSE06": 1142.958}, "of_which_Kumagai_Oba_correction_eV": -0.085, "nearest_atoms": ["Mg 0.05 0.00 1.06", "O 1.96 -0.01 1.43", "O 0.01 0.01 3.03", "O -0.11 -1.81 0.27", "O -0.12 1.83 0.28", "Ti -0.07 -2.18 -1.52", "Ti -0.12 2.18 -1.51", "O -2.31 -0.03 1.59", "O 1.74 1.78 -1.88"], "next_state_found": {"method": "HSE06", "higher_by_eV": {"HSE06": 0.06}, "net_spin_μB": 0, "structure": "One Mg lies on a 6-fold site of Ti, with 5 O at 1.97 to 2.10 Å. A 3-fold site of O is empty, 2.19 Å from the Mg. Of the host's other atoms, these have drawn together: O–O from 2.46 to 1.46 Å. Of the host's other atoms, these have drawn apart: O–Ti from 1.93 to 2.82 Å and Ti–O from 1.93 to 2.69 Å."}}, {"method": "HSE06", "charge": 1, "stable_for_fermi_levels_eV": null, "net_spin_μB": 1, "structure": "One Mg lies on a 6-fold site of Ti, with 5 O at 2.01 to 2.09 Å. A 3-fold site of O is empty, 2.14 Å from the Mg. Its largest moments, in μB, are 0.89 on O.", "energy_eV": {"HSE06": 1144.179}, "of_which_Kumagai_Oba_correction_eV": -0.074}, {"method": "HSE06", "charge": 0, "stable_for_fermi_levels_eV": [1.03, 3.65], "net_spin_μB": 0, "structure": "One Mg lies on a 6-fold site of Ti, with 5 O at 1.99 to 2.03 Å. A 3-fold site of O is empty, 2.11 Å from the Mg.", "energy_eV": {"HSE06": 1145.018}, "of_which_Kumagai_Oba_correction_eV": 0, "nearest_atoms": ["Mg 0.00 0.00 1.06", "O 1.95 0.00 1.41", "O -1.96 0.00 1.41", "O 0.00 0.00 3.07", "O 0.00 -1.87 0.28", "O 0.00 1.88 0.29", "Ti 0.00 -2.20 -1.52", "Ti 0.00 2.20 -1.52"]}], "search": {"charges_tried": [-2, -1, 0, 1, 2, 3, 4], "r2SCAN_relaxations_in_the_small_cell": 318, "r2SCAN_relaxations_in_the_main_cell": 36, "HSE06_relaxations": 26}, "host_crystal": {"lattice": "relaxed in r²SCAN", "primitive_cell_Å": ["-3.7778 0.0000 0.0000", "0.0000 -3.7778 0.0000", "1.8889 1.8889 4.7916"], "atoms_Å": ["Ti 0.0000 -0.9445 1.1979", "Ti -1.8889 -0.9445 3.5937", "O 0.0000 -2.8334 0.7885", "O -1.8889 0.9445 4.0031", "O 0.0000 -0.9445 3.1843", "O -1.8889 -0.9445 1.6073"], "static_permittivity_in_r2SCAN_xx_yy_zz": [57.0, 57.0, 27.0], "supercells": {"small": {"atoms": 72, "nearest_image_Å": 9.6}, "main": {"atoms": 162, "nearest_image_Å": 12.8, "matrix": [[2, -1, 2], [1, -2, -2], [4, 1, 1]], "k_point": [0.23, -0.23, -0.208]}, "large": {"atoms": 324, "nearest_image_Å": 16.5}}}, "notes_on_the_results": {"notes_with_values_in_HSE06_unless_they_name_another_method": ["Mg_Ti–v_O(+2) was, in r²SCAN, 0.19 eV lower with its parts further apart, which isn't counted.", "Mg_Ti–v_O(+2) was, in HSE06, 0.15 eV lower with its parts further apart, which isn't counted.", "Mg_Ti–v_O(+2) has more bonds between the host's anions than at 0, so its further holes may be held by the rearranged host as much as by the defect.", "Mg_Ti–v_O(+3) has a state in which atoms of the host have joined or left their sites to take the further holes, which isn't counted. It would lie under the less positive charges for a Fermi level below 1.11 eV.", "Mg_Ti–v_O(+4) has a state in which atoms of the host have joined or left their sites to take the further holes, which isn't counted. It would lie under the less positive charges for a Fermi level below 0.92 eV.", "Mg_Ti(+2) has more bonds between the host's anions than at -2, so its further holes may be held by the rearranged host as much as by the defect.", "Mg_Ti(+1) has more bonds between the host's anions than at -2, so its further holes may be held by the rearranged host as much as by the defect.", "Mg_Ti(+1) has a state in which atoms of the host have joined or left their sites to take the further holes, which isn't counted. It would lie under the less positive charges for a Fermi level below 1.26 eV. The state that is given lies 0.76 eV above it.", "Mg_Ti(+2) has a state in which atoms of the host have joined or left their sites to take the further holes, which isn't counted. It would lie under the less positive charges for a Fermi level below 1.14 eV. The state that is given lies 1.00 eV above it.", "Mg_Ti(+3) has a state in which atoms of the host have joined or left their sites to take the further holes, which isn't counted. It would lie under the less positive charges for a Fermi level below 1.11 eV.", "Mg_Ti(+4) has a state in which atoms of the host have joined or left their sites to take the further holes, which isn't counted. It would lie under the less positive charges for a Fermi level below 0.94 eV.", "In HSE06 the host traps a hole by itself, 0.51 eV from the band's edge, so a further one that a defect holds no more than 0.05 eV deeper isn't counted."]}, "run_times": ["search of many r²SCAN relaxations, four at a time, in the small cell, 11 runs (71 to 72 atoms): 578 to 2,472 s each on 16 vCPUs (AMD EPYC, Intel Xeon).", "r²SCAN relaxation, in the main cell, 42 runs: 55 to 678 s each on 8 vCPUs (AMD EPYC).", "HSE06 band edges, in the primitive cell (6 atoms): 9 s on 32 vCPUs (AMD EPYC).", "r²SCAN band edges, in the primitive cell, 2 runs (6 atoms): 6 to 23 s each on 32 vCPUs (AMD EPYC).", "HSE06 relaxation, in the main cell, 27 runs: 6 to 29 s each on one H100.", "r²SCAN relaxation, in the large cell, 4 runs: 5 to 21 s each on one H100."]}